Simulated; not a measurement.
{"formula": "V2FePt6", "space_group": "P-62m", "property": "magnetic ground state among collinear orders", "method": {"name": "r²SCAN", "program": "dft", "known_error": "On metals of V to Ni other than oxides and halides in our tests, it told rightly whether a magnet has a net moment or is an antiferromagnet in 82 of 96, made strong magnets' net moments 14% too large on average, and gave moments to 13 of 22 that have no magnetic order. Its competing phases and elements may have used any of our builds. Put on one zero, their energies agreed within 0.13 meV per atom in nine of ten, but about one magnetic run in fifty ended in another state."}, "notes": ["The moments are spins alone, and a site's is that within a sphere whose radius is about 0.4 of its atom's shortest bond.", "A label such as Pt1 counts that element's sites, in the structure's order.", "The values with spin–orbit coupling rest on a further run, with no atom moved and the spins started along c. All the others leave it out.", "r²SCAN puts the magnetic metals Cr, Fe and Co too low in energy beside many of their compounds, so one that has been made can seem unstable, most of all where that element is among its competing phases.", "Plain r²SCAN's moments in the antiferromagnetic metals that we tested were about right where the measured ones are large, but 1 to 2 μB too high where those are about 2 μB or less. Plain r²SCAN also gives moments, small or large, to many metals that have no magnetic order."], "caution": "Some of these results are doubtful; see the notes after them.", "structure": {"cell": {"a": 7.405, "c": 2.76}, "sites": [["V", "2c", "1/3", "2/3", 0], ["Fe", "1b", 0, 0, 0.5], ["Pt", "3f", 0.2984, 0, 0], ["Pt", "3g", 0.6345, 0, 0.5]], "relaxed_in": "r²SCAN", "starting_structure": "a calculated one from the Alexandria database"}, "values": {"magnetic_order": "antiferromagnetic", "kind_of_order_is_decided_in_this_method": true, "net_moment_μB_per_formula_unit": 0.0, "site_moments_μB": {"V": [1.12, -1.12, 1.09, -1.09], "Fe": [3.34, -3.34], "Pt1": {"from": -0.22, "to": 0.16}, "Pt2": [0.04, -0.04]}, "with_spin_orbit": {"sizes_of_spin_moments_μB": {"V": 1.07, "Fe": 3.32, "Pt": {"from": 0.0, "to": 0.21}}}, "without_it_on_the_same_k_points": {"sizes_of_spin_moments_μB": {"V": 1.1, "Fe": 3.34, "Pt": {"from": 0.0, "to": 0.22}}}, "list_of_orders": [{"order": "the ground state's order (spins opposed in half of the Fe–Fe pairs at 2.73 Å and 2/3 at 7.42 Å)", "energy_meV_per_magnetic_atom": -8.5}, {"order": "spins opposed in half of the Fe–Fe pairs at 2.73 Å and none at 7.42 Å", "energy_meV_per_magnetic_atom": -0.9}, {"order": "parallel spins on Fe with V opposed", "energy_meV_per_magnetic_atom": 0}, {"order": "spins opposed in none of the Fe–Fe pairs at 2.73 Å and 2/3 at 7.42 Å", "energy_meV_per_magnetic_atom": 3.1}, {"order": "spins opposed in all of the Fe–Fe pairs at 2.73 Å and none at 7.42 Å", "energy_meV_per_magnetic_atom": 32}]}, "ground_state": {"method": "r²SCAN", "program": "dft", "energy_above_hull_meV_per_atom": 90}, "notes_on_the_results": {"notes": ["By their coarse meshes of k-points, the list's energies can be several meV off.", "Spins are opposed in half of the Fe–Fe pairs at 2.76 Å and in all of the V–V pairs at 2.76 Å.", "This is the lowest state found from eight collinear starts. The list's distances and energies, per V or Fe atom, are from rougher runs with fewer k-points, on the structure relaxed from parallel spins. With the two compared states relaxed and with the full k-points, this state lies 19.8 meV per V or Fe atom below the state whose large Fe spins are parallel. The list leaves out further states, from +43 up.", "By our own fit to the orders' energies, the couplings compete. So a non-collinear order, which this search leaves out, is likely to be lower.", "In its magnetic order, a distortion shifts atoms by up to 0.02 Å, which is averaged out in the structure that is given."]}}